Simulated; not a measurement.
{"formula": "K4Ru(NO2)6", "space_group": "R-3", "property": "electric field gradients and quadrupole couplings", "method": {"name": "r²SCAN", "program": "dft", "known_error": "In our tests on 74 crystals, 83 quadrupole couplings of various elements lay typically 10% from the measured ones, and within 25% four times in five, though small ones can be far off."}, "notes": ["The gradients are for atoms at rest. Vzz is the tensor's principal value of largest size. A coupling is the size of eQVzz/h, for the isotope's tabulated quadrupole moment Q (Stone, IAEA, INDC(NDS)-0833, 2021). A site's number counts its element's sites in the structure's order.", "The remaining notes are on the crystal's structure and ground state.", "The gap in r²SCAN is typically 20 to 30% too narrow, by our tests."], "structure": {"cell": {"a": 7.41, "c": 22.289}, "sites": [["K", "6c", 0, 0, 0.1908], ["K", "6c", 0, 0, 0.38], ["Ru", "3a", 0, 0, 0], ["N", "18f", 0.0764, 0.5436, 0.6123], ["O", "18f", 0.0272, 0.7623, 0.7139], ["O", "18f", 0.0218, 0.7501, 0.9028]], "relaxed_in": "r²SCAN", "starting_structure": "a measured one from the Crystallography Open Database"}, "values": {"sites": {"K1": {"Vzz_1e21_V_per_m2": -0.93, "asymmetry": 0.0, "isotope": "39K", "quadrupole_coupling_size_MHz": 1.35, "highest_NQR_line_MHz": 0.676}, "K2": {"Vzz_1e21_V_per_m2": 1.04, "asymmetry": 0.0, "isotope": "39K", "quadrupole_coupling_size_MHz": 1.52, "highest_NQR_line_MHz": 0.758}, "Ru": {"Vzz_1e21_V_per_m2": 0.47, "asymmetry": 0.0, "isotope": "101Ru", "quadrupole_coupling_size_MHz": 5.21, "highest_NQR_line_MHz": 1.56}, "N": {"Vzz_1e21_V_per_m2": -8.21, "asymmetry": 0.22, "Vzz_axis": "at 58° to its shortest bond (to O)", "isotope": "14N", "quadrupole_coupling_size_MHz": 4.06, "highest_NQR_line_MHz": 3.27}, "O1": {"Vzz_1e21_V_per_m2": -20.4, "asymmetry": 0.69, "isotope": "17O", "quadrupole_coupling_size_MHz": 12.7, "highest_NQR_line_MHz": 3.52}, "O2": {"Vzz_1e21_V_per_m2": -20.6, "asymmetry": 0.69, "isotope": "17O", "quadrupole_coupling_size_MHz": 12.7, "highest_NQR_line_MHz": 3.55}}}, "ground_state": {"method": "r²SCAN", "program": "dft", "energy_above_hull_meV_per_atom": 97, "magnetic_order": "none"}, "notes_on_the_results": {"notes": ["By Löwdin's projections, N's p orbital along the axis of Vzz holds 1.31 electrons, and the two across it 0.99 each on average. These counts move charge from anions to cations, so they compare only between sites with like neighbours, and to about 0.03 electron. In our tests such counts followed large changes of a gradient, but not always those of about 10%."]}, "run_times": {"this_property": ["r²SCAN single point with electric field gradients (23 atoms, 100 k-points): 8 s on 16 vCPUs (AMD EPYC).", "r²SCAN single point (23 atoms, 100 k-points): 10 s on 16 vCPUs (AMD EPYC).", "Together these used 4.8 vCPU-minutes."]}}